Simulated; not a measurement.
{"formula": "Fe3PdN", "space_group": "Pm-3m", "property": "core-level shift in X-ray photoemission", "of": {"line": "Fe 2p", "reference": "LaFePO, in space group 129"}, "method": {"name": "r²SCAN without spin–orbit coupling, with a core electron lifted to the Fermi level on one atom in a supercell of 40 atoms, and the valence electrons relaxed (ΔSCF). Our own script subtracts the reference crystal's result", "program": "VASP 6.6.1", "known_error": "Our only tests on magnets were ten lines of Fe, Co, Ni, NiO, Co₃Sn₂S₂, CuBi₂O₄ and VN (to which r²SCAN gives moments), of which divalent Cu's lay 1.5 eV below the measured one, and the others from 0.7 below to 0.4 above, while in ionic oxides without moments most lines were about 1 eV too high."}, "notes": ["A positive shift is a higher binding energy than the reference's. The initial-state part is from the level's depth in the ground state, and the screening part is positive where the hole is screened less well than in the reference. Satellites, vibrations and surfaces are left out.", "The level's depth is from the crystal's own cell, and the screening part from two runs of the supercell with the same settings, with the hole and without. There the hole's atom is a species of its own, and the others may have softer PAW files.", "The reference was calculated at its structure as relaxed in r²SCAN.", "The remaining notes are on the crystal's structure and ground state.", "r²SCAN can give a metal moments that are too large, or that the real one lacks, and can choose the wrong order."], "caution": "Some of these results are doubtful; see the notes after them.", "structure": {"cell": {"a": 3.846}, "sites": [["Fe", "3c", 0, 0.5, 0.5], ["Pd", "1a", 0, 0, 0], ["N", "1b", 0.5, 0.5, 0.5]], "relaxed_in": "r²SCAN", "starting_structure": "a calculated one from the Materials Project"}, "values": {"binding_energy_from_the_fermi_level_eV": 707.32, "binding_energy_shift_eV": 0.52, "initial_state_part_eV": 0.83, "screening_part_eV": -0.31, "counted_from": "the Fermi level", "reference_counted_from": "the Fermi level"}, "ground_state": {"method": "r²SCAN", "program": "our DFT code", "energy_above_hull_meV_per_atom": 0, "magnetic_order": "ferromagnetic"}, "notes_on_the_results": {"notes": ["The spins were started in the crystal's ferromagnetic order. The reference, LaFePO, is calculated with no moments allowed, so any shift includes what the moments themselves do. The calculated moment on Fe, if it is real, would split the line into a multiplet. That is left out, since the level is averaged over both spins, so a spectrum's tallest peak may lie elsewhere. The hole changes its atom's valence moment from 2.7 to 1.7 μB. A real line then has satellites, and this is the energy of its best screened part."]}, "run_times": {"this_property": ["VASP, r²SCAN ground state with its core levels, 2 runs: 78 s (5 atoms, 1,458 k-points, spin-polarised) and 13 min (8 atoms, 648 k-points) on 16 vCPUs (AMD EPYC).", "VASP, r²SCAN ΔSCF core-level binding energy from a ground state and a core-hole run, 2 runs: 33 min (40 atoms, 54 k-points, spin-polarised) and 51 min (64 atoms, 3×3×3 k-mesh) on 16 vCPUs.", "Together these used 26 vCPU-hours.", "Its runs, timed or not, include those on its reference."]}}